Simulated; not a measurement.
{"material": "amorphous Al₅₀Si₃₄B₁₆ oxide", "nominal_atomic_percent": {"Al": 18.73, "B": 5.99, "O": 62.55, "Si": 12.73}, "how_its_cells_were_made": "The learned potential PET-MAD-S 1.6 cooled 6 melts of about 100 atoms (starting temperature 3700 to 4400 K) at 100 to 120 K/ps, with its pressure corrected to DFT's, to 45% of their starting temperature, and then to 300 K in a few ps. VASP, in r²SCAN+rVV10 without spin, then relaxed each glass's atoms and volume at 0 K. Springs kept the hot anions from pairing. So fast a quench leaves more disorder than a real glass has, and the composition may really crystallise or unmix.", "cell": "Number 1 of 6. One cell's values scatter about the glass's.", "atoms_in_the_cell": {"Al": 18, "B": 6, "O": 62, "Si": 13}, "structure": {"method": "A learned potential's quench, last relaxed in r²SCAN+rVV10 by our DFT code.", "cubic_cell_side_angstrom": 10.563, "positions_angstrom": {"Al": [[10.4, 1.7, 9.47], [5.44, 6.8, 8.94], [5.07, 5.78, 1.95], [9.32, 9.65, 7.58], [9.1, 4.0, 2.54], [8.08, 4.97, 10.49], [0.48, 8.08, 2.02], [7.99, 8.66, 3.48], [0.24, 7.66, 6.44], [6.7, 6.72, 6.05], [3.53, 8.99, 9.38], [8.41, 6.89, 8.58], [6.79, 9.68, 5.58], [8.12, 4.11, 7.24], [0.79, 9.87, 9.95], [1.94, 9.87, 6.92], [0.61, 5.05, 0.84], [1.5, 1.67, 1.58]], "B": [[1.93, 5.49, 6.96], [7.37, 10.1, 9.65], [0.31, 3.49, 4.58], [6.69, 4.29, 2.42], [7.62, 2.08, 9.88], [1.23, 4.26, 8.87]], "O": [[4.17, 7.77, 8.21], [0.82, 0.64, 2.74], [8.71, 0.99, 2.51], [10.37, 3.19, 3.36], [0.29, 9.44, 6.48], [6.43, 3.78, 7.45], [1.48, 2.96, 5.03], [4.28, 0.89, 4.5], [0.07, 8.86, 0.52], [2.75, 0.81, 6.68], [1.2, 5.22, 9.82], [5.84, 1.4, 2.46], [8.02, 5.46, 5.98], [2.51, 5.37, 5.71], [1.6, 3.5, 1.43], [7.26, 9.64, 0.34], [2.06, 4.4, 7.77], [6.78, 5.1, 1.23], [5.35, 9.25, 6.35], [9.69, 9.2, 3.2], [3.3, 1.92, 2.12], [4.72, 2.48, 9.12], [4.14, 9.93, 2.33], [8.18, 6.92, 10.35], [9.48, 4.39, 0.86], [8.85, 1.86, 10.25], [0.49, 6.35, 1.92], [2.01, 9.51, 8.69], [7.43, 8.05, 5.09], [8.13, 10.55, 6.44], [8.84, 2.53, 6.9], [5.14, 5.15, 9.3], [10.06, 7.02, 5.02], [1.98, 8.53, 2.77], [5.74, 7.55, 10.48], [3.16, 4.18, 3.56], [6.84, 0.96, 9.36], [4.04, 4.56, 1.17], [7.1, 10.22, 3.89], [3.94, 3.06, 5.86], [10.23, 4.41, 5.39], [9.84, 0.92, 4.85], [0.45, 3.15, 8.91], [1.24, 6.58, 7.3], [2.82, 8.58, 6.11], [7.84, 9.41, 8.65], [8.57, 5.09, 8.7], [7.52, 3.18, 2.51], [3.07, 8.58, 0.4], [5.34, 1.16, 6.98], [8.68, 5.42, 3.43], [10.21, 0.1, 8.73], [7.02, 3.32, 9.92], [4.97, 6.73, 5.9], [7.34, 7.8, 2.15], [6.81, 6.95, 7.83], [4.34, 7.27, 2.34], [5.78, 4.76, 3.26], [9.46, 7.83, 7.62], [1.08, 1.0, 0.03], [4.62, 10.32, 9.23], [7.43, 1.97, 4.76]], "Si": [[5.69, 3.76, 8.86], [7.28, 1.37, 3.22], [9.96, 0.29, 3.33], [9.3, 5.64, 4.88], [4.39, 0.82, 2.89], [5.24, 1.04, 8.59], [2.8, 3.91, 5.11], [3.13, 3.65, 2.07], [3.37, 8.5, 1.99], [8.6, 1.44, 5.76], [7.14, 7.99, 0.59], [4.27, 8.05, 6.51], [4.03, 1.46, 6.0]]}}, "density": {"method": "The volume that VASP's r²SCAN+rVV10 gave after the learned potential's quench.", "known_error": "It was 4% from the measured density (root mean square) in 45 oxide glasses and dense films.", "g_per_cm3": 2.69}, "thermal_conductivity": {"method": "Calculated by the harmonic theory of Allen and Feldman, in r²SCAN+rVV10 without spin, by our plane-wave PAW DFT code. That relaxed the cell's atoms again at its volume, to 0.003 eV/Å, and found its force constants by perturbation theory, at 500 eV and Γ. They were interpolated to 4×4×4 wavevectors, with the long-ranged forces of the Born charges. A mode's diffusivity sums its couplings to the others by the heat flux, and we gave that sum's delta function a Gaussian's standard deviation of 1.6 meV, which is four spacings of the lower half of the modes. The modes have Bose–Einstein statistics, and the structure is frozen at every temperature. Anharmonicity, the long free paths of sound waves, any electrons' heat and a film's interfaces are left out.", "known_error": "It usually reads low, and it failed its check on films. For about 55 bulk oxide glasses at room temperature, it gave a median 0.8 of the measured value, and 0.65 to 1.1 for eight in ten. About a quarter of those were measured as diffusivities, which we multiplied by our own heat capacities. For 19 oxide and nitride films the median was 0.8 too, but that range was 0.5 to 1.6, and it predicted the changes between one laboratory's films no better than assuming none. In–Zn and In–Ga–Zn oxides read 0.45 to 0.75, and no oxide of Hf or Zr could be checked. Other temperatures are nearly unchecked, and the cold values can be much lower still, as Si₃N₄'s was at 100 K.", "at_300_k_w_per_m_k": 0.967, "along_x_y_and_z_at_300_k_w_per_m_k": [0.899, 1.15, 0.848], "by_temperature_w_per_m_k": {"100 K": 0.444, "150 K": 0.639, "200 K": 0.782, "250 K": 0.888, "300 K": 0.967, "400 K": 1.07, "500 K": 1.14, "600 K": 1.18}}, "dielectric_response": {"method": "Perturbation theory in r²SCAN+rVV10 by our DFT code, on a shifted 2×2×2 mesh, with the ions' part from the harmonic modes at Γ. One soft mode can dominate that part in a cell.", "known_error": "These weren't themselves checked against measurements. In 356 oxide cells both constants were a median 2% above those of a method in VASP, whose static constant erred by about 25% against measured oxides. That one was 1.6 to 1.8 times too high for five of nine films with much La or Zr, and only 0.4 to 0.6 of the four highest measured constants, those of Nb₂O₅, SrTa₂O₆, LaLuO₃ and a bismuth borate.", "electronic_dielectric_constant": 2.52, "static_dielectric_constant": 6.42, "mean_born_charges_e": {"Al": 2.72, "B": 2.14, "O": -1.67, "Si": 3.2}}, "run_times": ["r²SCAN+rVV10 relaxation, perturbation theory with a field and Allen–Feldman sums in our DFT code (99 atoms): 353 s on 16 vCPUs (AMD EPYC)."]}